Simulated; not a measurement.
{"series": "on several surfaces: first AlMe₂Cl monomer binds at X–H and loses Me as CH₄; and in this step N₂H₄ replaces the grafted group's Me with NHNH₂, releasing CH₄", "what_changes": "the surface", "about": "These values are gathered from the members' own records, and the series may have further members that aren't given here. A pair of members is compared in the methods that have both. The methods disagree on it if two put it in opposite orders, each by more than any stated margin, and it's otherwise too close to tell if one is within that margin. Signs are counted likewise. A percentage is null where the mean size is within the margin. Agreement between methods doesn't show that they're right.", "quantities": [{"quantity": "the barrier from the lowest earlier minimum on the surface to the saddle, in eV", "methods_and_checks": [{"for": ["AlN(10-10), with one NH₂ on each top Al and one H on each top N", "β-Si₃N₄(0001) with 6.0 NH₂ and 6.0 NH per nm²"], "about": "Plane-wave PAW DFT on slabs in VASP 6.6.1, with no zero-point terms. A learned potential proposed the structures, r²SCAN+rVV10 converged them, and any other method is a single point on those. This sort of step missed our check against measurements. Against 4 measured apparent activation energies, of silanes with silica's OH and of water with Al–CH₃, with zero-point terms added, r²SCAN+rVV10 was off by 0.27 eV on average (31% of their mean size), and too low in 2. On the same structures the error was 0.26 eV (30%) in HSE06-D3(BJ), 0.28 eV (33%) in rev-vdW-DF2, 0.48 eV (56%) in RPBE. Of 5 differences over 0.3 eV between those cases, r²SCAN+rVV10 had the right sign in 3, and was off by 0.45 eV (55%) on average. One reference was measured in supercritical CO₂, and one is our slope through two measured rates. No barrier of a metal precursor, or on a nitride, was checked. As a rough test of energies, one molecule's ligand exchanges in r²SCAN+rVV10 released this share of a whole cycle's measured heat, which includes the film's condensation: 72% for Al₂O₃. These checks, and any counts of repeated searches, are from calculations in our DFT code, another code. On our DFT code's structures for 81 cases, VASP's barriers and energies differed from that code's by a mean 0.016 eV in r²SCAN+rVV10 (1.4% of their mean size), by 0.009 eV or less in HSE06-D3(BJ) and RPBE (under 1%), and by 0.031 eV in rev-vdW-DF2 (3%). In the 38 quickest of 64 cases that were repeated whole, r²SCAN+rVV10's values differed by a median 0.013 eV (1%). But three of those searches ended with another path or site, and had values up to fourfold, or 1.5 eV, apart. RPBE has no dispersion term, so can put a state that dispersion binds, as it does a large adsorbed molecule, far too high. The methods' agreement is therefore also counted without it."}, {"for": ["α-cristobalite SiO₂(101) with 4.9 single silanols per nm²"], "about": "Plane-wave PAW DFT on slabs in VASP 6.6.1, with no zero-point terms. A learned potential proposed the structures, r²SCAN+rVV10 converged them, and any other method is a single point on those. This sort of step missed our check against measurements. Against 4 measured apparent activation energies, of silanes with silica's OH and of water with Al–CH₃, with zero-point terms added, r²SCAN+rVV10 was off by 0.27 eV on average (31% of their mean size), and too low in 2. On the same structures the error was 0.26 eV (30%) in HSE06-D3(BJ), 0.28 eV (33%) in rev-vdW-DF2, 0.48 eV (56%) in RPBE. Of 5 differences over 0.3 eV between those cases, r²SCAN+rVV10 had the right sign in 3, and was off by 0.45 eV (55%) on average. One reference was measured in supercritical CO₂, and one is our slope through two measured rates. No barrier of a metal precursor, or on a nitride, was checked. As a rough test of energies, one molecule's ligand exchanges in r²SCAN+rVV10 released this share of a whole cycle's measured heat, which includes the film's condensation: 72% for Al₂O₃. These checks, and any counts of repeated searches, are from calculations in our DFT code, another code. On our DFT code's structures for 81 cases, VASP's barriers and energies differed from that code's by a mean 0.016 eV in r²SCAN+rVV10 (1.4% of their mean size), by 0.009 eV or less in HSE06-D3(BJ) and RPBE (under 1%), and by 0.031 eV in rev-vdW-DF2 (3%). In the 38 quickest of 64 cases that were repeated whole, r²SCAN+rVV10's values differed by a median 0.013 eV (1%). But three of those searches ended with another path or site, and had values up to fourfold, or 1.5 eV, apart. RPBE has no dispersion term, so can put a state that dispersion binds, as it does a large adsorbed molecule, far too high. The methods' agreement is therefore also counted without it. A value “on a cluster” is a hybrid's on the slab, corrected to the named method on a cluster that is cut from it, and so isn't independent of that hybrid's."}], "members": [{"member": "AlN(10-10), with one NH₂ on each top Al and one H on each top N", "note": "Its own record lists a doubt.", "r²SCAN+rVV10": 1.8, "HSE06-D3(BJ)": 1.94, "rev-vdW-DF2": 1.72, "RPBE": 1.26}, {"member": "α-cristobalite SiO₂(101) with 4.9 single silanols per nm²", "note": "Its own record lists a doubt.", "r²SCAN+rVV10": 1.32, "CCSD(T) on a cluster": 1.52, "HSE06-D3(BJ)": 1.39, "rev-vdW-DF2": 1.26, "RPBE": 1.31, "ωB97M-V on a cluster": 1.51}, {"member": "β-Si₃N₄(0001) with 6.0 NH₂ and 6.0 NH per nm²", "r²SCAN+rVV10": 1.35, "HSE06-D3(BJ)": 1.44, "rev-vdW-DF2": 1.37, "RPBE": 1.54}], "agreement": {"margin": 0.03, "all methods but RPBE and CCSD(T) on a cluster and ωB97M-V on a cluster": {"on_each_member's_sign": {"agree": 3, "disagree": 0}, "on_each_pair's_order": {"agree": 2, "disagree": 0, "too_close_to_tell": 1}}, "all methods": {"on_each_member's_sign": {"agree": 3, "disagree": 0}, "on_each_pair's_order": {"agree": 0, "disagree": 2, "too_close_to_tell": 1}}, "HSE06-D3(BJ) against r²SCAN+rVV10": {"on_each_member's_sign": {"agree": 3, "disagree": 0}, "on_each_pair's_order": {"agree": 2, "disagree": 0, "too_close_to_tell": 1}, "mean_difference": 0.1, "mean_absolute_difference_as_percent_of_the_mean_size": 6.7, "mean_absolute_difference_in_changes_between_members_as_percent_of_their_mean_size": 14.6}, "rev-vdW-DF2 against r²SCAN+rVV10": {"on_each_member's_sign": {"agree": 3, "disagree": 0}, "on_each_pair's_order": {"agree": 2, "disagree": 0, "too_close_to_tell": 1}, "mean_difference": -0.04, "mean_absolute_difference_as_percent_of_the_mean_size": 3.6, "mean_absolute_difference_in_changes_between_members_as_percent_of_their_mean_size": 20.8}, "RPBE against r²SCAN+rVV10": {"on_each_member's_sign": {"agree": 3, "disagree": 0}, "on_each_pair's_order": {"agree": 0, "disagree": 2, "too_close_to_tell": 1}, "mean_difference": -0.12, "mean_absolute_difference_as_percent_of_the_mean_size": 16.6, "mean_absolute_difference_in_changes_between_members_as_percent_of_their_mean_size": 152.1}}}, {"quantity": "the largest rise on the whole way from the reactants to the products, any desorption included, in eV", "methods_and_checks": [{"for": ["AlN(10-10), with one NH₂ on each top Al and one H on each top N", "β-Si₃N₄(0001) with 6.0 NH₂ and 6.0 NH per nm²"], "about": "Plane-wave PAW DFT on slabs in VASP 6.6.1, with no zero-point terms. A learned potential proposed the structures, r²SCAN+rVV10 converged them, and any other method is a single point on those. This sort of step missed our check against measurements. Against 4 measured apparent activation energies, of silanes with silica's OH and of water with Al–CH₃, with zero-point terms added, r²SCAN+rVV10 was off by 0.27 eV on average (31% of their mean size), and too low in 2. On the same structures the error was 0.26 eV (30%) in HSE06-D3(BJ), 0.28 eV (33%) in rev-vdW-DF2, 0.48 eV (56%) in RPBE. Of 5 differences over 0.3 eV between those cases, r²SCAN+rVV10 had the right sign in 3, and was off by 0.45 eV (55%) on average. One reference was measured in supercritical CO₂, and one is our slope through two measured rates. No barrier of a metal precursor, or on a nitride, was checked. As a rough test of energies, one molecule's ligand exchanges in r²SCAN+rVV10 released this share of a whole cycle's measured heat, which includes the film's condensation: 72% for Al₂O₃. These checks, and any counts of repeated searches, are from calculations in our DFT code, another code. On our DFT code's structures for 81 cases, VASP's barriers and energies differed from that code's by a mean 0.016 eV in r²SCAN+rVV10 (1.4% of their mean size), by 0.009 eV or less in HSE06-D3(BJ) and RPBE (under 1%), and by 0.031 eV in rev-vdW-DF2 (3%). In the 38 quickest of 64 cases that were repeated whole, r²SCAN+rVV10's values differed by a median 0.013 eV (1%). But three of those searches ended with another path or site, and had values up to fourfold, or 1.5 eV, apart. RPBE has no dispersion term, so can put a state that dispersion binds, as it does a large adsorbed molecule, far too high. The methods' agreement is therefore also counted without it."}, {"for": ["α-cristobalite SiO₂(101) with 4.9 single silanols per nm²"], "about": "Plane-wave PAW DFT on slabs in VASP 6.6.1, with no zero-point terms. A learned potential proposed the structures, r²SCAN+rVV10 converged them, and any other method is a single point on those. This sort of step missed our check against measurements. Against 4 measured apparent activation energies, of silanes with silica's OH and of water with Al–CH₃, with zero-point terms added, r²SCAN+rVV10 was off by 0.27 eV on average (31% of their mean size), and too low in 2. On the same structures the error was 0.26 eV (30%) in HSE06-D3(BJ), 0.28 eV (33%) in rev-vdW-DF2, 0.48 eV (56%) in RPBE. Of 5 differences over 0.3 eV between those cases, r²SCAN+rVV10 had the right sign in 3, and was off by 0.45 eV (55%) on average. One reference was measured in supercritical CO₂, and one is our slope through two measured rates. No barrier of a metal precursor, or on a nitride, was checked. As a rough test of energies, one molecule's ligand exchanges in r²SCAN+rVV10 released this share of a whole cycle's measured heat, which includes the film's condensation: 72% for Al₂O₃. These checks, and any counts of repeated searches, are from calculations in our DFT code, another code. On our DFT code's structures for 81 cases, VASP's barriers and energies differed from that code's by a mean 0.016 eV in r²SCAN+rVV10 (1.4% of their mean size), by 0.009 eV or less in HSE06-D3(BJ) and RPBE (under 1%), and by 0.031 eV in rev-vdW-DF2 (3%). In the 38 quickest of 64 cases that were repeated whole, r²SCAN+rVV10's values differed by a median 0.013 eV (1%). But three of those searches ended with another path or site, and had values up to fourfold, or 1.5 eV, apart. RPBE has no dispersion term, so can put a state that dispersion binds, as it does a large adsorbed molecule, far too high. The methods' agreement is therefore also counted without it. A value “on a cluster” is a hybrid's on the slab, corrected to the named method on a cluster that is cut from it, and so isn't independent of that hybrid's."}], "members": [{"member": "AlN(10-10), with one NH₂ on each top Al and one H on each top N", "note": "Its own record lists a doubt.", "r²SCAN+rVV10": 1.8, "HSE06-D3(BJ)": 1.94, "rev-vdW-DF2": 1.72, "RPBE": 1.32}, {"member": "α-cristobalite SiO₂(101) with 4.9 single silanols per nm²", "note": "Its own record lists a doubt.", "r²SCAN+rVV10": 1.32, "CCSD(T) on a cluster": 1.52, "HSE06-D3(BJ)": 1.39, "rev-vdW-DF2": 1.26, "RPBE": 1.31, "ωB97M-V on a cluster": 1.51}, {"member": "β-Si₃N₄(0001) with 6.0 NH₂ and 6.0 NH per nm²", "r²SCAN+rVV10": 1.35, "HSE06-D3(BJ)": 1.44, "rev-vdW-DF2": 1.37, "RPBE": 1.54}], "agreement": {"margin": 0.03, "all methods but RPBE and CCSD(T) on a cluster and ωB97M-V on a cluster": {"on_each_member's_sign": {"agree": 3, "disagree": 0}, "on_each_pair's_order": {"agree": 2, "disagree": 0, "too_close_to_tell": 1}}, "all methods": {"on_each_member's_sign": {"agree": 3, "disagree": 0}, "on_each_pair's_order": {"agree": 0, "disagree": 1, "too_close_to_tell": 2}}, "HSE06-D3(BJ) against r²SCAN+rVV10": {"on_each_member's_sign": {"agree": 3, "disagree": 0}, "on_each_pair's_order": {"agree": 2, "disagree": 0, "too_close_to_tell": 1}, "mean_difference": 0.1, "mean_absolute_difference_as_percent_of_the_mean_size": 6.7, "mean_absolute_difference_in_changes_between_members_as_percent_of_their_mean_size": 14.6}, "rev-vdW-DF2 against r²SCAN+rVV10": {"on_each_member's_sign": {"agree": 3, "disagree": 0}, "on_each_pair's_order": {"agree": 2, "disagree": 0, "too_close_to_tell": 1}, "mean_difference": -0.04, "mean_absolute_difference_as_percent_of_the_mean_size": 3.6, "mean_absolute_difference_in_changes_between_members_as_percent_of_their_mean_size": 20.8}, "RPBE against r²SCAN+rVV10": {"on_each_member's_sign": {"agree": 3, "disagree": 0}, "on_each_pair's_order": {"agree": 0, "disagree": 1, "too_close_to_tell": 2}, "mean_difference": -0.1, "mean_absolute_difference_as_percent_of_the_mean_size": 15.2, "mean_absolute_difference_in_changes_between_members_as_percent_of_their_mean_size": 139.6}}}, {"quantity": "the saddle's energy from the gas, in eV", "methods_and_checks": [{"for": ["AlN(10-10), with one NH₂ on each top Al and one H on each top N", "β-Si₃N₄(0001) with 6.0 NH₂ and 6.0 NH per nm²"], "about": "Plane-wave PAW DFT on slabs in VASP 6.6.1, with no zero-point terms. A learned potential proposed the structures, r²SCAN+rVV10 converged them, and any other method is a single point on those. This sort of step missed our check against measurements. Against 4 measured apparent activation energies, of silanes with silica's OH and of water with Al–CH₃, with zero-point terms added, r²SCAN+rVV10 was off by 0.27 eV on average (31% of their mean size), and too low in 2. On the same structures the error was 0.26 eV (30%) in HSE06-D3(BJ), 0.28 eV (33%) in rev-vdW-DF2, 0.48 eV (56%) in RPBE. Of 5 differences over 0.3 eV between those cases, r²SCAN+rVV10 had the right sign in 3, and was off by 0.45 eV (55%) on average. One reference was measured in supercritical CO₂, and one is our slope through two measured rates. No barrier of a metal precursor, or on a nitride, was checked. As a rough test of energies, one molecule's ligand exchanges in r²SCAN+rVV10 released this share of a whole cycle's measured heat, which includes the film's condensation: 72% for Al₂O₃. These checks, and any counts of repeated searches, are from calculations in our DFT code, another code. On our DFT code's structures for 81 cases, VASP's barriers and energies differed from that code's by a mean 0.016 eV in r²SCAN+rVV10 (1.4% of their mean size), by 0.009 eV or less in HSE06-D3(BJ) and RPBE (under 1%), and by 0.031 eV in rev-vdW-DF2 (3%). In the 38 quickest of 64 cases that were repeated whole, r²SCAN+rVV10's values differed by a median 0.013 eV (1%). But three of those searches ended with another path or site, and had values up to fourfold, or 1.5 eV, apart. RPBE has no dispersion term, so can put a state that dispersion binds, as it does a large adsorbed molecule, far too high. The methods' agreement is therefore also counted without it."}, {"for": ["α-cristobalite SiO₂(101) with 4.9 single silanols per nm²"], "about": "Plane-wave PAW DFT on slabs in VASP 6.6.1, with no zero-point terms. A learned potential proposed the structures, r²SCAN+rVV10 converged them, and any other method is a single point on those. This sort of step missed our check against measurements. Against 4 measured apparent activation energies, of silanes with silica's OH and of water with Al–CH₃, with zero-point terms added, r²SCAN+rVV10 was off by 0.27 eV on average (31% of their mean size), and too low in 2. On the same structures the error was 0.26 eV (30%) in HSE06-D3(BJ), 0.28 eV (33%) in rev-vdW-DF2, 0.48 eV (56%) in RPBE. Of 5 differences over 0.3 eV between those cases, r²SCAN+rVV10 had the right sign in 3, and was off by 0.45 eV (55%) on average. One reference was measured in supercritical CO₂, and one is our slope through two measured rates. No barrier of a metal precursor, or on a nitride, was checked. As a rough test of energies, one molecule's ligand exchanges in r²SCAN+rVV10 released this share of a whole cycle's measured heat, which includes the film's condensation: 72% for Al₂O₃. These checks, and any counts of repeated searches, are from calculations in our DFT code, another code. On our DFT code's structures for 81 cases, VASP's barriers and energies differed from that code's by a mean 0.016 eV in r²SCAN+rVV10 (1.4% of their mean size), by 0.009 eV or less in HSE06-D3(BJ) and RPBE (under 1%), and by 0.031 eV in rev-vdW-DF2 (3%). In the 38 quickest of 64 cases that were repeated whole, r²SCAN+rVV10's values differed by a median 0.013 eV (1%). But three of those searches ended with another path or site, and had values up to fourfold, or 1.5 eV, apart. RPBE has no dispersion term, so can put a state that dispersion binds, as it does a large adsorbed molecule, far too high. The methods' agreement is therefore also counted without it. A value “on a cluster” is a hybrid's on the slab, corrected to the named method on a cluster that is cut from it, and so isn't independent of that hybrid's."}], "members": [{"member": "AlN(10-10), with one NH₂ on each top Al and one H on each top N", "note": "Its own record lists a doubt.", "r²SCAN+rVV10": 1.17, "HSE06-D3(BJ)": 1.33, "rev-vdW-DF2": 1.15, "RPBE": 1.32}, {"member": "α-cristobalite SiO₂(101) with 4.9 single silanols per nm²", "note": "Its own record lists a doubt.", "r²SCAN+rVV10": 0.01, "CCSD(T) on a cluster": 0.25, "HSE06-D3(BJ)": 0.09, "rev-vdW-DF2": 0.05, "RPBE": 0.44, "ωB97M-V on a cluster": 0.24}, {"member": "β-Si₃N₄(0001) with 6.0 NH₂ and 6.0 NH per nm²", "r²SCAN+rVV10": 0.76, "HSE06-D3(BJ)": 0.91, "rev-vdW-DF2": 0.83, "RPBE": 1.45}], "agreement": {"margin": 0.03, "all methods but RPBE and CCSD(T) on a cluster and ωB97M-V on a cluster": {"on_each_member's_sign": {"agree": 2, "disagree": 0, "too_close_to_tell": 1}, "on_each_pair's_order": {"agree": 3, "disagree": 0}}, "all methods": {"on_each_member's_sign": {"agree": 2, "disagree": 0, "too_close_to_tell": 1}, "on_each_pair's_order": {"agree": 2, "disagree": 1}}, "HSE06-D3(BJ) against r²SCAN+rVV10": {"on_each_member's_sign": {"agree": 2, "disagree": 0, "too_close_to_tell": 1}, "on_each_pair's_order": {"agree": 3, "disagree": 0}, "mean_difference": 0.13, "mean_absolute_difference_as_percent_of_the_mean_size": 20.1, "mean_absolute_difference_in_changes_between_members_as_percent_of_their_mean_size": 6.9}, "rev-vdW-DF2 against r²SCAN+rVV10": {"on_each_member's_sign": {"agree": 2, "disagree": 0, "too_close_to_tell": 1}, "on_each_pair's_order": {"agree": 3, "disagree": 0}, "mean_difference": 0.03, "mean_absolute_difference_as_percent_of_the_mean_size": 6.7, "mean_absolute_difference_in_changes_between_members_as_percent_of_their_mean_size": 7.8}, "RPBE against r²SCAN+rVV10": {"on_each_member's_sign": {"agree": 2, "disagree": 0, "too_close_to_tell": 1}, "on_each_pair's_order": {"agree": 2, "disagree": 1}, "mean_difference": 0.423, "mean_absolute_difference_as_percent_of_the_mean_size": 65.5, "mean_absolute_difference_in_changes_between_members_as_percent_of_their_mean_size": 46.6}}}, {"quantity": "the adsorption energy, in eV", "methods_and_checks": [{"for": ["AlN(10-10), with one NH₂ on each top Al and one H on each top N", "β-Si₃N₄(0001) with 6.0 NH₂ and 6.0 NH per nm²"], "about": "Plane-wave PAW DFT on slabs in VASP 6.6.1, with no zero-point terms. A learned potential proposed the structures, r²SCAN+rVV10 converged them, and any other method is a single point on those. This sort of step missed our check against measurements. Against 4 measured apparent activation energies, of silanes with silica's OH and of water with Al–CH₃, with zero-point terms added, r²SCAN+rVV10 was off by 0.27 eV on average (31% of their mean size), and too low in 2. On the same structures the error was 0.26 eV (30%) in HSE06-D3(BJ), 0.28 eV (33%) in rev-vdW-DF2, 0.48 eV (56%) in RPBE. Of 5 differences over 0.3 eV between those cases, r²SCAN+rVV10 had the right sign in 3, and was off by 0.45 eV (55%) on average. One reference was measured in supercritical CO₂, and one is our slope through two measured rates. No barrier of a metal precursor, or on a nitride, was checked. As a rough test of energies, one molecule's ligand exchanges in r²SCAN+rVV10 released this share of a whole cycle's measured heat, which includes the film's condensation: 72% for Al₂O₃. These checks, and any counts of repeated searches, are from calculations in our DFT code, another code. On our DFT code's structures for 81 cases, VASP's barriers and energies differed from that code's by a mean 0.016 eV in r²SCAN+rVV10 (1.4% of their mean size), by 0.009 eV or less in HSE06-D3(BJ) and RPBE (under 1%), and by 0.031 eV in rev-vdW-DF2 (3%). In the 38 quickest of 64 cases that were repeated whole, r²SCAN+rVV10's values differed by a median 0.013 eV (1%). But three of those searches ended with another path or site, and had values up to fourfold, or 1.5 eV, apart. RPBE has no dispersion term, so can put a state that dispersion binds, as it does a large adsorbed molecule, far too high. The methods' agreement is therefore also counted without it."}, {"for": ["α-cristobalite SiO₂(101) with 4.9 single silanols per nm²"], "about": "Plane-wave PAW DFT on slabs in VASP 6.6.1, with no zero-point terms. A learned potential proposed the structures, r²SCAN+rVV10 converged them, and any other method is a single point on those. This sort of step missed our check against measurements. Against 4 measured apparent activation energies, of silanes with silica's OH and of water with Al–CH₃, with zero-point terms added, r²SCAN+rVV10 was off by 0.27 eV on average (31% of their mean size), and too low in 2. On the same structures the error was 0.26 eV (30%) in HSE06-D3(BJ), 0.28 eV (33%) in rev-vdW-DF2, 0.48 eV (56%) in RPBE. Of 5 differences over 0.3 eV between those cases, r²SCAN+rVV10 had the right sign in 3, and was off by 0.45 eV (55%) on average. One reference was measured in supercritical CO₂, and one is our slope through two measured rates. No barrier of a metal precursor, or on a nitride, was checked. As a rough test of energies, one molecule's ligand exchanges in r²SCAN+rVV10 released this share of a whole cycle's measured heat, which includes the film's condensation: 72% for Al₂O₃. These checks, and any counts of repeated searches, are from calculations in our DFT code, another code. On our DFT code's structures for 81 cases, VASP's barriers and energies differed from that code's by a mean 0.016 eV in r²SCAN+rVV10 (1.4% of their mean size), by 0.009 eV or less in HSE06-D3(BJ) and RPBE (under 1%), and by 0.031 eV in rev-vdW-DF2 (3%). In the 38 quickest of 64 cases that were repeated whole, r²SCAN+rVV10's values differed by a median 0.013 eV (1%). But three of those searches ended with another path or site, and had values up to fourfold, or 1.5 eV, apart. RPBE has no dispersion term, so can put a state that dispersion binds, as it does a large adsorbed molecule, far too high. The methods' agreement is therefore also counted without it. A value “on a cluster” is a hybrid's on the slab, corrected to the named method on a cluster that is cut from it, and so isn't independent of that hybrid's."}], "members": [{"member": "AlN(10-10), with one NH₂ on each top Al and one H on each top N", "note": "Its own record lists a doubt.", "r²SCAN+rVV10": -0.64, "HSE06-D3(BJ)": -0.61, "rev-vdW-DF2": -0.56, "RPBE": 0.06}, {"member": "α-cristobalite SiO₂(101) with 4.9 single silanols per nm²", "note": "Its own record lists a doubt. In its adsorbed state a bond of the surface's own has already changed.", "r²SCAN+rVV10": -1.32, "CCSD(T) on a cluster": -1.27, "HSE06-D3(BJ)": -1.3, "rev-vdW-DF2": -1.21, "RPBE": -0.87, "ωB97M-V on a cluster": -1.27}, {"member": "β-Si₃N₄(0001) with 6.0 NH₂ and 6.0 NH per nm²", "r²SCAN+rVV10": -0.59, "HSE06-D3(BJ)": -0.54, "rev-vdW-DF2": -0.53, "RPBE": -0.1}], "agreement": {"margin": 0.03, "all methods but RPBE and CCSD(T) on a cluster and ωB97M-V on a cluster": {"on_each_member's_sign": {"agree": 3, "disagree": 0}, "on_each_pair's_order": {"agree": 2, "disagree": 0, "too_close_to_tell": 1}}, "all methods": {"on_each_member's_sign": {"agree": 2, "disagree": 1}, "on_each_pair's_order": {"agree": 2, "disagree": 1}}, "HSE06-D3(BJ) against r²SCAN+rVV10": {"on_each_member's_sign": {"agree": 3, "disagree": 0}, "on_each_pair's_order": {"agree": 3, "disagree": 0}, "mean_difference": 0.0333, "mean_absolute_difference_as_percent_of_the_mean_size": 3.9, "mean_absolute_difference_in_changes_between_members_as_percent_of_their_mean_size": 4.1}, "rev-vdW-DF2 against r²SCAN+rVV10": {"on_each_member's_sign": {"agree": 3, "disagree": 0}, "on_each_pair's_order": {"agree": 2, "disagree": 0, "too_close_to_tell": 1}, "mean_difference": 0.0833, "mean_absolute_difference_as_percent_of_the_mean_size": 9.8, "mean_absolute_difference_in_changes_between_members_as_percent_of_their_mean_size": 6.8}, "RPBE against r²SCAN+rVV10": {"on_each_member's_sign": {"agree": 2, "disagree": 1}, "on_each_pair's_order": {"agree": 2, "disagree": 1}, "mean_difference": 0.547, "mean_absolute_difference_as_percent_of_the_mean_size": 64.3, "mean_absolute_difference_in_changes_between_members_as_percent_of_their_mean_size": 34.2}}}, {"quantity": "the reaction energy, in eV", "methods_and_checks": [{"for": ["AlN(10-10), with one NH₂ on each top Al and one H on each top N", "β-Si₃N₄(0001) with 6.0 NH₂ and 6.0 NH per nm²"], "about": "Plane-wave PAW DFT on slabs in VASP 6.6.1, with no zero-point terms. A learned potential proposed the structures, r²SCAN+rVV10 converged them, and any other method is a single point on those. This sort of step missed our check against measurements. Against 4 measured apparent activation energies, of silanes with silica's OH and of water with Al–CH₃, with zero-point terms added, r²SCAN+rVV10 was off by 0.27 eV on average (31% of their mean size), and too low in 2. On the same structures the error was 0.26 eV (30%) in HSE06-D3(BJ), 0.28 eV (33%) in rev-vdW-DF2, 0.48 eV (56%) in RPBE. Of 5 differences over 0.3 eV between those cases, r²SCAN+rVV10 had the right sign in 3, and was off by 0.45 eV (55%) on average. One reference was measured in supercritical CO₂, and one is our slope through two measured rates. No barrier of a metal precursor, or on a nitride, was checked. As a rough test of energies, one molecule's ligand exchanges in r²SCAN+rVV10 released this share of a whole cycle's measured heat, which includes the film's condensation: 72% for Al₂O₃. These checks, and any counts of repeated searches, are from calculations in our DFT code, another code. On our DFT code's structures for 81 cases, VASP's barriers and energies differed from that code's by a mean 0.016 eV in r²SCAN+rVV10 (1.4% of their mean size), by 0.009 eV or less in HSE06-D3(BJ) and RPBE (under 1%), and by 0.031 eV in rev-vdW-DF2 (3%). In the 38 quickest of 64 cases that were repeated whole, r²SCAN+rVV10's values differed by a median 0.013 eV (1%). But three of those searches ended with another path or site, and had values up to fourfold, or 1.5 eV, apart. RPBE has no dispersion term, so can put a state that dispersion binds, as it does a large adsorbed molecule, far too high. The methods' agreement is therefore also counted without it."}, {"for": ["α-cristobalite SiO₂(101) with 4.9 single silanols per nm²"], "about": "Plane-wave PAW DFT on slabs in VASP 6.6.1, with no zero-point terms. A learned potential proposed the structures, r²SCAN+rVV10 converged them, and any other method is a single point on those. This sort of step missed our check against measurements. Against 4 measured apparent activation energies, of silanes with silica's OH and of water with Al–CH₃, with zero-point terms added, r²SCAN+rVV10 was off by 0.27 eV on average (31% of their mean size), and too low in 2. On the same structures the error was 0.26 eV (30%) in HSE06-D3(BJ), 0.28 eV (33%) in rev-vdW-DF2, 0.48 eV (56%) in RPBE. Of 5 differences over 0.3 eV between those cases, r²SCAN+rVV10 had the right sign in 3, and was off by 0.45 eV (55%) on average. One reference was measured in supercritical CO₂, and one is our slope through two measured rates. No barrier of a metal precursor, or on a nitride, was checked. As a rough test of energies, one molecule's ligand exchanges in r²SCAN+rVV10 released this share of a whole cycle's measured heat, which includes the film's condensation: 72% for Al₂O₃. These checks, and any counts of repeated searches, are from calculations in our DFT code, another code. On our DFT code's structures for 81 cases, VASP's barriers and energies differed from that code's by a mean 0.016 eV in r²SCAN+rVV10 (1.4% of their mean size), by 0.009 eV or less in HSE06-D3(BJ) and RPBE (under 1%), and by 0.031 eV in rev-vdW-DF2 (3%). In the 38 quickest of 64 cases that were repeated whole, r²SCAN+rVV10's values differed by a median 0.013 eV (1%). But three of those searches ended with another path or site, and had values up to fourfold, or 1.5 eV, apart. RPBE has no dispersion term, so can put a state that dispersion binds, as it does a large adsorbed molecule, far too high. The methods' agreement is therefore also counted without it. A value “on a cluster” is a hybrid's on the slab, corrected to the named method on a cluster that is cut from it, and so isn't independent of that hybrid's."}], "members": [{"member": "AlN(10-10), with one NH₂ on each top Al and one H on each top N", "note": "Its own record lists a doubt.", "r²SCAN+rVV10": -1.23, "HSE06-D3(BJ)": -1.13, "rev-vdW-DF2": -1.17, "RPBE": -1.02}, {"member": "α-cristobalite SiO₂(101) with 4.9 single silanols per nm²", "note": "Its own record lists a doubt.", "r²SCAN+rVV10": -1.28, "HSE06-D3(BJ)": -1.17, "rev-vdW-DF2": -1.22, "RPBE": -0.98}, {"member": "β-Si₃N₄(0001) with 6.0 NH₂ and 6.0 NH per nm²", "r²SCAN+rVV10": -1.47, "HSE06-D3(BJ)": -1.34, "rev-vdW-DF2": -1.4, "RPBE": -1.12}], "agreement": {"margin": 0.03, "all methods but RPBE": {"on_each_member's_sign": {"agree": 3, "disagree": 0}, "on_each_pair's_order": {"agree": 3, "disagree": 0}}, "all methods": {"on_each_member's_sign": {"agree": 3, "disagree": 0}, "on_each_pair's_order": {"agree": 2, "disagree": 1}}, "HSE06-D3(BJ) against r²SCAN+rVV10": {"on_each_member's_sign": {"agree": 3, "disagree": 0}, "on_each_pair's_order": {"agree": 3, "disagree": 0}, "mean_difference": 0.113, "mean_absolute_difference_as_percent_of_the_mean_size": 8.5, "mean_absolute_difference_in_changes_between_members_as_percent_of_their_mean_size": 12.5}, "rev-vdW-DF2 against r²SCAN+rVV10": {"on_each_member's_sign": {"agree": 3, "disagree": 0}, "on_each_pair's_order": {"agree": 3, "disagree": 0}, "mean_difference": 0.0633, "mean_absolute_difference_as_percent_of_the_mean_size": 4.8, "mean_absolute_difference_in_changes_between_members_as_percent_of_their_mean_size": 4.2}, "RPBE against r²SCAN+rVV10": {"on_each_member's_sign": {"agree": 3, "disagree": 0}, "on_each_pair's_order": {"agree": 2, "disagree": 1}, "mean_difference": 0.287, "mean_absolute_difference_as_percent_of_the_mean_size": 21.6, "mean_absolute_difference_in_changes_between_members_as_percent_of_their_mean_size": 58.3}}}]}